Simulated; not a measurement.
{"formula": "NiFe2Te2", "space_group": "Ibam", "property": "electric field gradients and quadrupole couplings", "method": {"name": "r²SCAN+rVV10", "program": "our DFT code", "known_error": "These runs use our DFT code's usual PAW data, as the ground state did."}, "notes": ["The gradients are for atoms at rest. Vzz is the tensor's principal value of largest size. A coupling is the size of eQVzz/h, for the isotope's tabulated quadrupole moment Q (Stone, IAEA, INDC(NDS)-0833, 2021).", "Spin–orbit coupling is left out, which can move the gradients at and beside Te. In our tests it moved some heavy elements' by next to nothing, and Bi's in Bi₂Se₃ by over half.", "The remaining notes are on the crystal's structure and ground state.", "r²SCAN+rVV10 can give a metal moments that are too large, or that the real one lacks, and can choose the wrong order."], "caution": "Some of these results are doubtful; see the notes after them.", "structure": {"cell": {"a": 6.13, "b": 14.004, "c": 4.703}, "sites": [["Ni", "4a", 0, 0, 0.25], ["Fe", "8j", 0.1477, 0.4429, 0], ["Te", "8j", 0.2368, 0.1335, 0]], "relaxed_in": "r²SCAN+rVV10", "starting_structure": "a calculated one from the Alexandria database"}, "values": {"sites": {"Ni": {"Vzz_1e21_V_per_m2": 4.75, "asymmetry": 0.17, "isotope": "61Ni", "quadrupole_coupling_size_MHz": 18.6, "highest_NQR_line_MHz": 9.35}, "Fe": {"Vzz_1e21_V_per_m2": 2.0, "asymmetry": 0.99}, "Te": {"Vzz_1e21_V_per_m2": 9.06, "asymmetry": 0.48}}}, "ground_state": {"method": "r²SCAN+rVV10", "program": "our DFT code", "energy_above_hull_meV_per_atom": 62, "magnetic_order": "antiferromagnetic"}, "notes_on_the_results": {"notes": ["By Löwdin's projections in our DFT code, Ni's d orbitals hold 8.92 electrons, and dxy + dx²−y² − (dxz + dyz)/2 − dz² is +0.14, with z along the axis of Vzz. These counts move charge from anions to cations, so they compare only between sites with like neighbours, and to about 0.03 electron. A positive imbalance makes Vzz more positive, but uneven p orbitals, which aren't counted, often outweigh it.", "The gradient at Ni is less sure than the known error says. In our repeats of gradients over 0.3 × 10²¹ V/m² that passed our other checks, our DFT code's and VASP's sizes differed by over a quarter at 17 of 48 sites of Ni, against 4% of the sites of most other elements.", "At Fe and Te, a coarser mesh of k-points may change the gradient by up to a quarter, or by 0.04 × 10²¹ V/m² where it is small.", "The gradients are those of the magnetic state, whose order, uneven filling of the orbitals or slight distortion can give a site a gradient or an asymmetry that the structure's symmetry forbids. Where it makes a site's atoms differ, the largest is given. Vzz runs from −3.71 to +4.75 at Ni. An NQR line leaves out the hyperfine field of that order, which would split it.", "Where the asymmetry is near 1, Vzz's sign and axis say little.", "The remaining notes are on the crystal's structure and ground state.", "In its magnetic order, a distortion shifts atoms by up to 0.07 Å, which is averaged out in the structure that is given.", "The ground state's bands, in r²SCAN+rVV10, touch or overlap only slightly, and that functional can close a real gap."]}, "run_times": {"this_property": ["Our DFT code, r²SCAN+rVV10 single point with electric field gradients (20 atoms, 525 k-points, spin-polarised): 14 min on 16 vCPUs (Intel Xeon).", "Our DFT code, r²SCAN+rVV10 single point with electric field gradients on a coarser k-mesh as a check (20 atoms, 240 k-points, spin-polarised): 3.8 min on 16 vCPUs (Intel Xeon).", "Our DFT code, r²SCAN+rVV10 single point (20 atoms, 240 k-points, spin-polarised): 5.5 min on 16 vCPUs (Intel Xeon).", "Together these used 6.2 vCPU-hours."]}}